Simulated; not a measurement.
{"formula": "C9H10O2", "space_group": "P2_1", "property": "band gap", "method": {"name": "HSE06, without phonons or spin–orbit coupling, but for the values that name the coupling", "program": "dft", "known_error": "In our tests on crystals of molecules or rare-gas atoms, HSE06's gap was 2 to 4.6 eV narrower than our G₀W₀'s and 3.8 narrower than one measured band gap, though 0.3 above one edge of absorption."}, "notes": ["Coordinates of k are in the reciprocal axes of the conventional cell."], "structure": {"cell": {"a": 6.284, "b": 7.071, "c": 8.45, "beta": 100}, "sites": [["C", "2a", 0.0342, 0, 0.1338], ["C", "2a", 0.0659, 0.4662, 0.5363], ["C", "2a", 0.099, 0.4747, 0.3779], ["C", "2a", 0.1939, 0.537, 0.8343], ["C", "2a", 0.215, 0.5486, 0.6581], ["C", "2a", 0.2817, 0.5625, 0.3401], ["C", "2a", 0.3461, 0.3841, 0.9108], ["C", "2a", 0.3959, 0.6398, 0.6187], ["C", "2a", 0.4309, 0.6459, 0.4609], ["H", "2a", -0.0204, 0.413, 0.2841], ["H", "2a", 0.0359, -0.0004, 0.0049], ["H", "2a", 0.0765, 0.8955, 0.4367], ["H", "2a", 0.0969, 0.8648, 0.1833], ["H", "2a", 0.1426, 0.1117, 0.1884], ["H", "2a", 0.2557, 0.6688, 0.8922], ["H", "2a", 0.308, 0.5667, 0.2166], ["H", "2a", 0.3859, 0.1132, 0.9204], ["H", "2a", 0.4266, 0.2157, 0.5671], ["H", "2a", 0.5094, 0.7078, 0.713], ["O", "2a", 0.287, 0.2128, 0.8628], ["O", "2a", 0.4888, 0.9153, 0.9908]], "relaxed_in": "r²SCAN+rVV10", "starting_structure": "a measured one from the Crystallography Open Database"}, "values": {"band_gap_eV": 5.09, "gap_type": "direct", "valence_top_at": "zone-boundary point k = (0, 0, 0.5)", "conduction_bottom_at": "zone-boundary point k = (0, 0, 0.5)", "least_direct_gap_eV": 5.09, "band_gap_with_spin_orbit_eV": 5.09}, "ground_state": {"method": "r²SCAN+rVV10", "program": "dft", "energy_above_hull_meV_per_atom": 134, "band_gap_eV": 4.32, "magnetic_order": "none"}, "notes_on_the_results": {"notes": ["The valence bands are as high at Γ, to within 0.01 eV.", "Spin–orbit coupling doesn't change the gap in r²SCAN on this structure, and so is taken not to change HSE06's."]}, "run_times": {"this_property": ["HSE06 single point with band energies (42 atoms, 18 k-points, bands at 6 k-points): 19 s on 16 vCPUs (AMD EPYC).", "r²SCAN single point (42 atoms, 24 k-points): 12 s on 4 vCPUs (AMD EPYC).", "r²SCAN single point (42 atoms, 120 k-points): 12 s on 16 vCPUs (AMD EPYC).", "r²SCAN single point with band energies, 3 runs (42 atoms, 24 k-points): from 12 s (bands at 25 k-points) to 21 s (bands at 85 k-points) on 16 vCPUs (AMD EPYC), summing to 46 s.", "r²SCAN+SOC single point with band energies (42 atoms, 24 k-points, with a search for the band edges over many further k-points): 59 s on 16 vCPUs (AMD EPYC).", "Together these used 37 vCPU-minutes.", "Of these, the runs added for a study of the band edges with spin–orbit coupling (methods run: r²SCAN, r²SCAN+SOC) used 32 vCPU-minutes.", "A calculation may also rest on runs that weren't added for it."]}}